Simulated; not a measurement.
{"formula": "Cs3SrNi2F9", "space_group": "P-3m1", "property": "band gap", "method": {"name": "HSE06, without phonons or spin–orbit coupling", "program": "dft", "known_error": "In our tests on 44 magnetic insulators of 3d metals, HSE06 missed the measured gap, mostly an edge of absorption, by 0.7 eV on average, and was usually too wide."}, "notes": ["Excitations within a partly filled d shell can absorb light far below this gap.", "The remaining notes are on the crystal's structure and ground state.", "r²SCAN+U can choose the wrong magnetic order, or give one to a crystal that really has none."], "structure": {"cell": {"a": 6.149, "c": 7.575}, "sites": [["Cs", "1a", 0, 0, 0], ["Cs", "2d", "1/3", "2/3", 0.3244], ["Sr", "1b", 0, 0, 0.5], ["Ni", "2d", "1/3", "2/3", 0.8469], ["F", "3e", 0.5, 0, 0], ["F", "6i", 0.1812, 0.8188, 0.6888]], "relaxed_in": "r²SCAN+U (U = 2.4 eV on Ni)", "starting_structure": "a calculated one from the Alexandria database"}, "values": {"band_gap_eV": 6.4, "gap_type": "indirect", "valence_top_at": "A", "conduction_bottom_at": "K", "least_direct_gap_eV": 6.44, "least_direct_gap_at": "L", "sizes_of_the_largest_moments_within_atomic_spheres_μB": {"Ni": 1.76}}, "ground_state": {"method": "r²SCAN+U", "program": "dft", "energy_above_hull_meV_per_atom": 32, "band_gap_eV": 5.26, "magnetic_order": "antiferromagnetic"}, "run_times": {"this_property": ["HSE06 single point with band energies (15 atoms, 18 k-points, bands at 2 k-points, spin-polarised): 46 s on 16 vCPUs (Intel Xeon)."]}}